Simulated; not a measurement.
{"formula": "C5H5AgClN3O3", "space_group": "P2_12_12", "property": "point defect", "of": {"defect": "O vacancy", "site": ["O", "4c", 0.1245, 0.9058, 0.3423]}, "method": {"name": "HSE06 supercell at one k-point, with the atoms held where r²SCAN+rVV10 left them after a search in PBEsol, and corrected for its size", "program": "VASP 6.6.1, with our DFT code for the band gap and the permittivities, and pydefect 0.10.1 for the correction", "known_error": "Seven anion vacancies' levels were 0.5 eV from measured ones on average."}, "notes": ["The remaining notes are on the crystal's structure and ground state.", "r²SCAN+rVV10 puts Cu's and Ag's filled d levels too high, so such a compound's gap is typically 0.6 to 1.1 eV too narrow, and can close."], "caution": "Some of these results are doubtful; see the notes after them.", "values": {"host_band_gap_eV": 3.72, "stable_charges": [0], "further_charges_may_be_stable": true, "transition_levels": []}, "structure": {"cell": {"a": 7.677, "b": 13.062, "c": 8.171}, "sites": [["Ag", "4c", 0.1007, 0.2337, 0.2965], ["C", "4c", 0.085, 0.6528, 0.009], ["C", "4c", 0.1618, 0.5817, 0.2548], ["C", "4c", 0.1869, 0.5847, 0.9178], ["C", "4c", 0.2238, 0.0101, 0.9927], ["C", "4c", 0.2357, 0.0094, 0.8235], ["O", "4c", 0.1268, 0.3969, 0.5315], ["O", "4c", 0.1245, 0.9058, 0.3423], ["O", "4c", 0.1791, 0.7773, 0.5021], ["N", "4c", 0.0718, 0.6521, 0.1702], ["N", "4c", 0.2061, 0.5954, 0.7494], ["N", "4c", 0.2272, 0.86, 0.4376], ["H", "4c", 0.0949, 0.6162, 0.6902], ["H", "4c", 0.1461, 0.5834, 0.3861], ["H", "4c", 0.1465, 0.9537, 0.0575], ["H", "4c", 0.1678, 0.9517, 0.7526], ["H", "4c", 0.2599, 0.5314, 0.698], ["Cl", "4c", 0.0298, 0.2536, 0.9042]], "relaxed_in": "r²SCAN+rVV10", "starting_structure": "a measured one from the Crystallography Open Database"}, "ground_state": {"method": "r²SCAN+rVV10", "program": "our DFT code", "energy_above_hull_meV_per_atom": 459, "magnetic_order": "none"}, "notes_on_the_results": {"notes": ["Charges from +4 to 0 were calculated, in a supercell of 144 atoms whose images lie 11.2 Å apart. There, at one mean-value k-point, away from Γ, VASP relaxed seven defect structures with PBEsol, and then, with r²SCAN+rVV10, the best at each charge that the defect held. A relaxation stops, often at its first step in the second functional, once it is predicted to gain under 4 meV more in the first or 8 meV in the second, and that gain is counted. One that runs out of steps may have up to 50 meV left. The size correction (after Kumagai and Oba) uses a static permittivity taken as 4.1 to 4.6 by axis. In our DFT code's perturbation theory with r²SCAN a polar vibration is too near zero in frequency to fix the permittivity, and that vibration is taken as real and very soft. Of two sites it is on the one that is lowest at a charge of +2, by 0.01 eV in PBEsol. Its other charges were started only there, and on another site its levels may differ.", "VASP then ran HSE06 on two of the defect's structures and on the perfect cell, with the atoms held. Those are the states that were stable in r²SCAN or might become so, and the hybrid hasn't tested any other charge. The valence-band top is the perfect cell's highest level, moved by r²SCAN's step from its k-point to the true top, and the gap of 3.7 eV is HSE06's by our DFT code.", "The defect is neutral at every Fermi level, with no level found in the gap. No positive state was found to be stable in the gap (though the crossing (+1/0) lies only 0.05 eV inside the valence band). No negative state was found to be stable in the gap.", "Counting from the valence-band top, the study from r²SCAN+rVV10's energies, in the same gap, has no level in the gap.", "At a charge of 0, its nearest N (at first 1.26 Å away) moves about 0.25 Å inwards.", "At a charge of 0, HSE06 leaves a force of 1.4 eV/Å, net of any in the perfect cell, on an atom, so that state might gain up to some tenths of an eV by relaxing.", "It didn't settle on every site, so a lower one may have been missed. No run was made at a negative charge, since the search stops where PBEsol shows no level of the defect's own for more electrons, so such a state isn't ruled out.", "HSE06 often makes so wide a gap too narrow, by a few tenths of an eV or, in the widest, by over 2 eV, so levels may lie further from one edge or both than is given, and one just inside the true gap may be missed.", "The remaining notes are on the crystal's structure and ground state.", "Its volume ends 5% smaller than in the measured structure from which it began. The calculation leaves out thermal and zero-point expansion."]}, "run_times": {"this_property": ["Our DFT code, r²SCAN single point, 2 runs (72 atoms): 15 s (18 k-points) and 33 s (75 k-points) on 16 vCPUs (AMD EPYC).", "Our DFT code, r²SCAN single point with band energies, 4 runs (72 atoms): from 19 s (18 k-points, bands at 7 k-points) to 28 s (18 k-points, bands at 20 k-points) on 16 vCPUs (AMD EPYC), summing to 1.7 min.", "Our DFT code, HSE06 single point with band energies (72 atoms, 8 k-points, bands at 3 k-points): 4.2 min on 32 vCPUs (AMD EPYC).", "Our DFT code, r²SCAN DFPT Γ-point phonons, permittivity and Born charges with their ground state (72 atoms, 18 k-points, further k-points of its own for the field's response): 9.2 min on 16 vCPUs (AMD EPYC).", "pydefect, finite-size charge corrections, 8 runs: 2 to 4 s each on 4 vCPUs, summing to 23 s.", "Its runs, timed or not, include those on the perfect crystal, and the semilocal search for the defect's structures."]}}